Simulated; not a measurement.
{"formula": "C5H6S4", "space_group": "C2/c", "property": "band gap under pressure", "method": {"name": "r²SCAN+rVV10, from cells of slightly less and more volume with the shape and atoms relaxed, at 0 K", "program": "dft", "known_error": "In our tests of r²SCAN on nine mostly stiff crystals without moments, the gap's dE/d ln V was on average 1.0 eV from the measured one and its dE/dP 7 meV per GPa, though a soft crystal's error per GPa can be many times that."}, "notes": ["Its molecules, chains or layers are only weakly bound to one another, so the modulus, and any slope per GPa, is rough.", "The remaining notes are on the crystal's structure and ground state.", "In a crystal of molecules, the gap in r²SCAN+rVV10 was typically 35 to 45% narrower than by G₀W₀ in our tests."], "caution": "Some of these results are doubtful; see the notes after them.", "values": {"gap_slope_with_pressure_meV_per_GPa": -96.8, "gap_slope_with_log_volume_eV": 1.04, "least_direct_gap_slope_with_log_volume_eV": 0.84, "hydrostatic_bulk_modulus_GPa": 10.8}, "structure": {"cell": {"a": 15.501, "b": 7.52, "c": 13.342, "beta": 96.29}, "sites": [["C", "8f", 0.0016, 0.2322, 0.4477], ["C", "8f", 0.0703, 0.1997, 0.1366], ["C", "8f", 0.1524, 0.4037, 0.5151], ["C", "8f", 0.2222, 0.0204, 0.8864], ["C", "8f", 0.2263, 0.4926, 0.0207], ["H", "8f", 0.0242, 0.2936, 0.9877], ["H", "8f", 0.0487, 0.12, 0.1974], ["H", "8f", 0.0345, 0.1079, 0.4709], ["H", "8f", 0.0981, 0.3237, 0.168], ["H", "8f", 0.1218, 0.1259, 0.1053], ["H", "8f", 0.2569, 0.0802, 0.0445], ["S", "8f", 0.0831, 0.3803, 0.406], ["S", "8f", 0.1305, 0.1369, 0.8567], ["S", "8f", 0.1304, 0.2958, 0.6245], ["S", "8f", 0.2381, 0.3988, 0.7096]], "relaxed_in": "r²SCAN+rVV10", "starting_structure": "a measured one from the Crystallography Open Database"}, "ground_state": {"method": "r²SCAN+rVV10", "program": "dft", "energy_above_hull_meV_per_atom": 136, "band_gap_eV": 2.35, "magnetic_order": "none"}, "notes_on_the_results": {"notes": ["With 2% less and more volume (steps of 0.02 in ln V), and the shape and atoms relaxed, the pressure changes by +0.23 and −0.20 GPa, which is a bulk modulus of 10.8 GPa. Each 1% of volume changes a by 0.36%, b by 0.41% and c by 0.23%, and the angles too.", "The r²SCAN+rVV10 gap changes by −21 meV when squeezed and by +20 meV when stretched, so dE/d ln V is 1.04 eV and dE/dP is −96.8 meV per GPa.", "The least direct gap changes by −17 meV when squeezed and by +17 meV when stretched, so its dE/d ln V is 0.84 eV and its dE/dP is −77.8 meV per GPa.", "A slope of under 1 eV in the volume is within the method's error, so even its sign is unsure.", "The remaining notes are on the crystal's structure and ground state.", "Its volume ends 6% smaller and its cell's c ends 7% shorter than in the measured structure from which it began. The calculation leaves out thermal and zero-point expansion."]}, "run_times": {"this_property": ["r²SCAN+rVV10 relaxation in a fixed cell, 9 runs (60 atoms, 64 k-points): from 18 s to 74 s (both of those: 4 steps) on 16 vCPUs, summing to 6.6 min.", "r²SCAN+rVV10 single point with band energies, 3 runs (60 atoms, 18 k-points, bands at 27 k-points): 9 to 19 s each on 16 vCPUs, summing to 39 s.", "Together these used 1.9 vCPU-hours."]}}